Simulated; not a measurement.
{"formula": "PdAu4Zn5", "space_group": "P4/mmm", "property": "Bader charges", "method": {"name": "r²SCAN, with Bader's analysis of the density", "program": "our DFT code", "known_error": "In our tests on over 100 crystals, our DFT code's and VASP's mean charges of an element differed by 0.01 e in the median, and by about 0.3 e at most, in perchlorates, where our DFT code's match a calculation with all the electrons."}, "notes": ["Sites are numbered by element in the order of the structure's list, and are given only where an element's atoms differ by 0.05 e or more.", "A Bader charge is not an oxidation state: in a salt it's usually smaller, and in an alloy it also counts how the atoms share the space.", "Our own script averages the atoms' charges, and gives any maximum of the density on a bond between two like atoms of a non-metal or metalloid to those atoms.", "Electrons between the atoms, as in an electride, count as an atom's unless the density has a maximum there.", "The values leave out spin–orbit coupling."], "structure": {"cell": {"a": 3.142, "c": 15.475}, "sites": [["Pd", "1a", 0, 0, 0], ["Au", "2g", 0, 0, 0.1935], ["Au", "2g", 0, 0, 0.3978], ["Zn", "1d", 0.5, 0.5, 0.5], ["Zn", "2h", 0.5, 0.5, 0.0916], ["Zn", "2h", 0.5, 0.5, 0.2956]], "relaxed_in": "r²SCAN", "starting_structure": "a calculated one from the Alexandria database"}, "values": {"mean_charges_e": {"Pd": -0.48, "Au": -0.63, "Zn": 0.6}, "charges_of_unlike_sites_e": {"Zn1": 0.63, "Zn2": 0.55, "Zn3": 0.62}, "mean_basin_volumes_Å3": {"Pd": 16.9, "Au": 19.9, "Zn": 11.3}}, "ground_state": {"method": "r²SCAN", "program": "our DFT code", "energy_above_hull_meV_per_atom": 9, "magnetic_order": "none"}, "run_times": {"this_property": ["Our DFT code, r²SCAN single point with Bader charges (10 atoms, 576 k-points): 29 s on 4 vCPUs (AMD EPYC)."]}}